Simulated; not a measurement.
{"series": "O replaced by 2 Br, on bare monoclinic HfO₂(-111)", "what_changes": "the coverage", "about": "These values are gathered from the members' own records, and the series may have further members that aren't given here. A pair of members is compared in the methods that have both. The methods disagree on it if two put it in opposite orders, each by more than any stated margin, and it's otherwise too close to tell if one is within that margin. Signs are counted likewise. A percentage is null where the mean size is within the margin. Agreement between methods doesn't show that they're right.", "quantities": [{"quantity": "the mean energy of O(surface) + 2 HBr(g) → 2 Br(surface) + H₂O(g), in eV", "methods_and_checks": ["r²SCAN+rVV10, on the lowest structures that a search on learned potentials and DFT's relaxations found. A mean or a change counts from the starting surface. RPBE, rev-vdW-DF2 and HSE06 are single points on the r²SCAN+rVV10 structures and lattice, and of those only rev-vdW-DF2 has dispersion. The cell keeps the untreated lattice, so a modified layer can be strained. Energies have no zero-point, thermal or spin–orbit terms, and none is a barrier. These values haven't been checked against measurements."], "members": [{"member": "0.8 per nm², or 1/3 for each (1×1) cell of the unreconstructed face", "note": "The added atoms lie on the surface, and break none of its back bonds.", "r²SCAN+rVV10": -2.49, "RPBE": -1.32, "rev-vdW-DF2": -2.11, "HSE06": -2.06}, {"member": "1.5 per nm², or 2/3 for each (1×1) cell of the unreconstructed face", "note": "The added atoms lie on the surface, and break none of its back bonds.", "r²SCAN+rVV10": -2.38, "RPBE": -1.19, "rev-vdW-DF2": -2.0, "HSE06": -1.95}, {"member": "3.1 per nm², or 4/3 for each (1×1) cell of the unreconstructed face", "note": "The added atoms lie on the surface, and break none of its back bonds.", "r²SCAN+rVV10": -1.86, "RPBE": -0.67, "rev-vdW-DF2": -1.52, "HSE06": -1.42}, {"member": "5.3 per nm², or 7/3 for each (1×1) cell of the unreconstructed face", "note": "Back bonds broken in the cell, besides those of the atoms that were exchanged: 4. Added atoms that lie beneath a neighbour: 1. Atoms other than H, N, O, S and halogens that lie over 1.2 Å from the starting places that they best match: 2 Hf (up to 5.0 Å; 2 lifted by over 1.5 Å, and at most 3.4).", "r²SCAN+rVV10": -0.97, "RPBE": -0.2, "rev-vdW-DF2": -0.77, "HSE06": -0.67}, {"member": "6.9 per nm², or 3 for each (1×1) cell of the unreconstructed face", "note": "Back bonds broken in the cell, besides those of the atoms that were exchanged: 3. Added atoms that lie beneath a neighbour: 5. Atoms other than H, N, O, S and halogens that lie over 1.2 Å from the starting places that they best match: 2 Hf (up to 6.1 Å; 2 lifted by over 1.5 Å, and at most 4.3).", "r²SCAN+rVV10": -0.7, "RPBE": -0.03, "rev-vdW-DF2": -0.54, "HSE06": -0.44}], "agreement": {"margin": 0.03, "all methods": {"on_each_member's_sign": {"agree": 4, "disagree": 0, "too_close_to_tell": 1}, "on_each_pair's_order": {"agree": 10, "disagree": 0}}, "RPBE against r²SCAN+rVV10": {"on_each_member's_sign": {"agree": 4, "disagree": 0, "too_close_to_tell": 1}, "on_each_pair's_order": {"agree": 10, "disagree": 0}, "mean_difference": 0.998, "mean_absolute_difference_as_percent_of_the_mean_size": 59.4, "mean_absolute_difference_in_changes_between_members_as_percent_of_their_mean_size": 29.3}, "rev-vdW-DF2 against r²SCAN+rVV10": {"on_each_member's_sign": {"agree": 5, "disagree": 0}, "on_each_pair's_order": {"agree": 10, "disagree": 0}, "mean_difference": 0.292, "mean_absolute_difference_as_percent_of_the_mean_size": 17.4, "mean_absolute_difference_in_changes_between_members_as_percent_of_their_mean_size": 12.4}, "HSE06 against r²SCAN+rVV10": {"on_each_member's_sign": {"agree": 5, "disagree": 0}, "on_each_pair's_order": {"agree": 10, "disagree": 0}, "mean_difference": 0.372, "mean_absolute_difference_as_percent_of_the_mean_size": 22.1, "mean_absolute_difference_in_changes_between_members_as_percent_of_their_mean_size": 9.8}}}, {"quantity": "the rise of the vacuum level over the slab's inside, in eV", "methods_and_checks": [{"for": ["0.8 per nm², or 1/3 for each (1×1) cell of the unreconstructed face", "1.5 per nm², or 2/3 for each (1×1) cell of the unreconstructed face", "3.1 per nm², or 4/3 for each (1×1) cell of the unreconstructed face"], "about": "r²SCAN+rVV10, on the lowest structures that a search on learned potentials and DFT's relaxations found. A mean or a change counts from the starting surface. RPBE, rev-vdW-DF2 and HSE06 are single points on the r²SCAN+rVV10 structures and lattice, and of those only rev-vdW-DF2 has dispersion. The cell keeps the untreated lattice, so a modified layer can be strained. Energies have no zero-point, thermal or spin–orbit terms, and none is a barrier. These values haven't been checked against measurements."}, {"for": ["5.3 per nm², or 7/3 for each (1×1) cell of the unreconstructed face", "6.9 per nm², or 3 for each (1×1) cell of the unreconstructed face"], "about": "r²SCAN+rVV10, on the lowest structures that a search on learned potentials and DFT's relaxations found. A mean or a change counts from the starting surface. RPBE, rev-vdW-DF2 and HSE06 are single points on the r²SCAN+rVV10 structures and lattice, and of those only rev-vdW-DF2 has dispersion. The cell keeps the untreated lattice, so a modified layer can be strained. Energies have no zero-point, thermal or spin–orbit terms, and none is a barrier. These values haven't been checked against measurements. A rebuilt layer's shift of levels depends on the structure that its search ended in, which all the methods share. In 76 such layers a second search moved it by a mean 22% (0.24 eV) in r²SCAN+rVV10, and by up to 2 eV, with a change of sign. It moved 78 plain overlayers' shifts by a mean 4%, and seven of those by 0.05 to 0.5 eV."}], "members": [{"member": "0.8 per nm², or 1/3 for each (1×1) cell of the unreconstructed face", "r²SCAN+rVV10": 0.41, "RPBE": 0.41, "rev-vdW-DF2": 0.37, "HSE06": 0.41}, {"member": "1.5 per nm², or 2/3 for each (1×1) cell of the unreconstructed face", "r²SCAN+rVV10": 0.69, "RPBE": 0.7, "rev-vdW-DF2": 0.62, "HSE06": 0.71}, {"member": "3.1 per nm², or 4/3 for each (1×1) cell of the unreconstructed face", "r²SCAN+rVV10": 1.12, "RPBE": 1.12, "rev-vdW-DF2": 0.98, "HSE06": 1.15}, {"member": "5.3 per nm², or 7/3 for each (1×1) cell of the unreconstructed face", "r²SCAN+rVV10": 1.56, "RPBE": 1.55, "rev-vdW-DF2": 1.39, "HSE06": 1.62}, {"member": "6.9 per nm², or 3 for each (1×1) cell of the unreconstructed face", "r²SCAN+rVV10": 2.05, "RPBE": 2.01, "rev-vdW-DF2": 1.82, "HSE06": 2.15}], "agreement": {"margin": 0.03, "all methods": {"on_each_member's_sign": {"agree": 5, "disagree": 0}, "on_each_pair's_order": {"agree": 10, "disagree": 0}}, "RPBE against r²SCAN+rVV10": {"on_each_member's_sign": {"agree": 5, "disagree": 0}, "on_each_pair's_order": {"agree": 10, "disagree": 0}, "mean_difference": -0.008, "mean_absolute_difference_as_percent_of_the_mean_size": 1.0, "mean_absolute_difference_in_changes_between_members_as_percent_of_their_mean_size": 2.7}, "rev-vdW-DF2 against r²SCAN+rVV10": {"on_each_member's_sign": {"agree": 5, "disagree": 0}, "on_each_pair's_order": {"agree": 10, "disagree": 0}, "mean_difference": -0.13, "mean_absolute_difference_as_percent_of_the_mean_size": 11.1, "mean_absolute_difference_in_changes_between_members_as_percent_of_their_mean_size": 11.6}, "HSE06 against r²SCAN+rVV10": {"on_each_member's_sign": {"agree": 5, "disagree": 0}, "on_each_pair's_order": {"agree": 10, "disagree": 0}, "mean_difference": 0.042, "mean_absolute_difference_as_percent_of_the_mean_size": 3.6, "mean_absolute_difference_in_changes_between_members_as_percent_of_their_mean_size": 5.8}}}, {"quantity": "the mean energy of O(surface) + 2 HBr(g) → 2 Br(surface) + H₂O(g), with the RPA, in eV", "methods_and_checks": ["r²SCAN+rVV10, as for the other mean energy. The RPA is exact exchange and the random-phase approximation's correlation on PBEsol's orbitals, in the DFT code, as single points without spin on the r²SCAN+rVV10 structures, and rSE adds renormalised single excitations. The slabs have one shifted k-point, or 2×2 where that needed a large correction, and 10 Å or more of vacuum, and the response a cutoff of 200 eV, with the DFT code's own corrections for the mesh and that cutoff. A 2×2 mesh moved three such energies by at most 2%, and six with large corrections by 1 to 22% (about 0.02 eV at most). 400 eV moved three on Si(100) by about 1%. These values haven't been checked against measurements."], "members": [{"member": "0.8 per nm², or 1/3 for each (1×1) cell of the unreconstructed face", "note": "rSE may overbind on a metal with an empty d shell: against 13 measured adsorptions on TiO₂ it did so by a mean 29% (0.23 eV), where the plain RPA erred by 8%.", "r²SCAN+rVV10": -2.49, "RPA": -2.29, "RPA+rSE": -2.32}, {"member": "1.5 per nm², or 2/3 for each (1×1) cell of the unreconstructed face", "note": "rSE may overbind on a metal with an empty d shell: against 13 measured adsorptions on TiO₂ it did so by a mean 29% (0.23 eV), where the plain RPA erred by 8%.", "r²SCAN+rVV10": -2.38, "RPA": -2.19, "RPA+rSE": -2.23}, {"member": "3.1 per nm², or 4/3 for each (1×1) cell of the unreconstructed face", "note": "rSE may overbind on a metal with an empty d shell: against 13 measured adsorptions on TiO₂ it did so by a mean 29% (0.23 eV), where the plain RPA erred by 8%.", "r²SCAN+rVV10": -1.86, "RPA": -1.68, "RPA+rSE": -1.72}, {"member": "5.3 per nm², or 7/3 for each (1×1) cell of the unreconstructed face", "note": "rSE may overbind on a metal with an empty d shell: against 13 measured adsorptions on TiO₂ it did so by a mean 29% (0.23 eV), where the plain RPA erred by 8%.", "r²SCAN+rVV10": -0.97, "RPA": -0.82, "RPA+rSE": -0.84}, {"member": "6.9 per nm², or 3 for each (1×1) cell of the unreconstructed face", "note": "rSE may overbind on a metal with an empty d shell: against 13 measured adsorptions on TiO₂ it did so by a mean 29% (0.23 eV), where the plain RPA erred by 8%.", "r²SCAN+rVV10": -0.7, "RPA": -0.56, "RPA+rSE": -0.59}], "agreement": {"margin": 0.03, "all methods": {"on_each_member's_sign": {"agree": 5, "disagree": 0}, "on_each_pair's_order": {"agree": 10, "disagree": 0}}, "RPA against r²SCAN+rVV10": {"on_each_member's_sign": {"agree": 5, "disagree": 0}, "on_each_pair's_order": {"agree": 10, "disagree": 0}, "mean_difference": 0.172, "mean_absolute_difference_as_percent_of_the_mean_size": 10.2, "mean_absolute_difference_in_changes_between_members_as_percent_of_their_mean_size": 3.2}, "RPA+rSE against r²SCAN+rVV10": {"on_each_member's_sign": {"agree": 5, "disagree": 0}, "on_each_pair's_order": {"agree": 10, "disagree": 0}, "mean_difference": 0.14, "mean_absolute_difference_as_percent_of_the_mean_size": 8.3, "mean_absolute_difference_in_changes_between_members_as_percent_of_their_mean_size": 2.8}}}, {"quantity": "the energy to take off HfBr₄(g), in eV", "methods_and_checks": ["r²SCAN+rVV10. Each value is one local removal from the lowest structure that a search found, with ligands from within 5 Å. What stays behind was only relaxed, so a value is an upper bound, and can jump by several eV between members with the atom that was within reach and how well its hole heals. All the methods share those structures, so their agreement doesn't make such a jump a trend in etching. None has been checked against a measurement. RPBE, rev-vdW-DF2 and HSE06 are single points on the r²SCAN+rVV10 structures and lattice, and of those only rev-vdW-DF2 has dispersion. The cell keeps the untreated lattice, so a modified layer can be strained. Energies have no zero-point, thermal or spin–orbit terms, and none is a barrier."], "members": [{"member": "1.5 per nm², or 2/3 for each (1×1) cell of the unreconstructed face", "note": "Bonds cut: 6 Hf–O and 8 Hf–Br. It had none of its 4 ligands, and took 4 from other atoms. With the rest in its lowest known form it would be 8.64 eV in r²SCAN+rVV10.", "r²SCAN+rVV10": 9.25, "RPBE": 4.66, "rev-vdW-DF2": 8.01, "HSE06": 7.45}, {"member": "3.1 per nm², or 4/3 for each (1×1) cell of the unreconstructed face", "note": "Bonds cut: 6 Hf–O and 6 Hf–Br. It had 1 of its 4 ligands, and took 3 from other atoms.", "r²SCAN+rVV10": 6.16, "RPBE": 1.58, "rev-vdW-DF2": 5.13, "HSE06": 4.22}, {"member": "5.3 per nm², or 7/3 for each (1×1) cell of the unreconstructed face", "note": "Bonds cut: 1 Hf–O and 5 Hf–Br. It had 4 of its 4 ligands, but by the net change it left 1 of those behind, and took 1 from other atoms.", "r²SCAN+rVV10": 2.73, "RPBE": -0.17, "rev-vdW-DF2": 2.23, "HSE06": 1.32}, {"member": "6.9 per nm², or 3 for each (1×1) cell of the unreconstructed face", "note": "Bonds cut: 2 Hf–Br. It had 4 of its 4 ligands already.", "r²SCAN+rVV10": 0.6, "RPBE": -1.3, "rev-vdW-DF2": 0.34, "HSE06": -0.42}], "agreement": {"margin": 0.03, "all methods": {"on_each_member's_sign": {"agree": 2, "disagree": 2}, "on_each_pair's_order": {"agree": 6, "disagree": 0}}, "RPBE against r²SCAN+rVV10": {"on_each_member's_sign": {"agree": 2, "disagree": 2}, "on_each_pair's_order": {"agree": 6, "disagree": 0}, "mean_difference": -3.49, "mean_absolute_difference_as_percent_of_the_mean_size": 74.5, "mean_absolute_difference_in_changes_between_members_as_percent_of_their_mean_size": 33.2}, "rev-vdW-DF2 against r²SCAN+rVV10": {"on_each_member's_sign": {"agree": 4, "disagree": 0}, "on_each_pair's_order": {"agree": 6, "disagree": 0}, "mean_difference": -0.758, "mean_absolute_difference_as_percent_of_the_mean_size": 16.2, "mean_absolute_difference_in_changes_between_members_as_percent_of_their_mean_size": 11.8}, "HSE06 against r²SCAN+rVV10": {"on_each_member's_sign": {"agree": 3, "disagree": 1}, "on_each_pair's_order": {"agree": 6, "disagree": 0}, "mean_difference": -1.54, "mean_absolute_difference_as_percent_of_the_mean_size": 32.9, "mean_absolute_difference_in_changes_between_members_as_percent_of_their_mean_size": 10.7}}}]}